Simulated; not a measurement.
{"formula": "AlN", "space_group": "P6_3mc", "property": "point defect", "of": {"defect": "Y on Al's site"}, "method": {"name": "HSE06 supercell at one k-point, with the atoms relaxed from where r²SCAN left them after a search in PBEsol, and corrected for its size, with r²SCAN's changes of energy in a larger supercell of 156 atoms", "program": "VASP 6.6.1, with our DFT code for the band gap and the permittivities, and pydefect 0.10.1 for the correction", "known_error": "This sort of defect wasn't checked systematically, but donors' levels deeper than 0.1 eV were 0.3 eV from measured ones on average, and anion vacancies' 0.5 eV; it binds localised holes less deeply than our study in r²SCAN, by up to 2 eV in the widest gaps; those tests had no larger supercell and no relaxation in the hybrid. This method failed a later check on impurities of many sorts, though it would have passed without the cases in Ge. It missed 11 of 52 measured levels, and we allowed at most a fifth. With each missed one put at a band edge, it was off by 17% of the gap on average, and a guess of mid-gap by 24%. That leaves out 54 more, which it hadn't settled or hadn't been run for. Of the 33 in hosts other than Ge it missed 2, and was off by 9%, against that guess's 24%."}, "notes": ["Charges from +2 to −4 were calculated, in a supercell of 64 atoms whose images lie 9.6 Å apart. There, at one mean-value k-point, away from Γ, VASP relaxed 28 defect structures with PBEsol, and then, with r²SCAN, the best at each charge that the defect held. A relaxation stops, often at its first step in the second functional, once it is predicted to gain under 4 meV more in the first or 8 meV in the second, and that gain is counted. One that runs out of steps may have up to 50 meV left. The size correction (after Kumagai and Oba) uses a static permittivity of 7.7 to 9.1 by axis.", "VASP then relaxed the perfect cell and eight of the defect's structures in HSE06, on the same lattice. The perfect cell's atoms hardly moved. The valence-band top is the perfect cell's highest level, moved by r²SCAN's step from its k-point to the true top, and the gap of 5.6 eV is HSE06's by our DFT code.", "An electron that might trap itself beside it wasn't sought.", "The remaining notes are on the crystal's structure and ground state.", "The gap in r²SCAN is typically 20 to 30% too narrow, by our tests."], "caution": "Some of these results are doubtful; see the notes after them.", "structure": {"cell": {"a": 3.107, "c": 4.979}, "sites": [["Al", "2b", "1/3", "2/3", 0], ["N", "2b", "1/3", "2/3", 0.3816]], "relaxed_in": "r²SCAN", "starting_structure": "a measured one from the Crystallography Open Database"}, "values": {"stable_charges": null, "transition_levels": null}, "ground_state": {"method": "r²SCAN", "program": "our DFT code", "energy_above_hull_meV_per_atom": 0, "magnetic_order": "none"}, "notes_on_the_results": {"notes": ["With r²SCAN, VASP also relaxed the states that are stable or nearly so in a larger supercell, of 156 atoms whose images lie 12.3 Å apart, and corrected them likewise. That changed their energies by −0.05 eV at +1 and −0.02 eV at 0. HSE06 wasn't run in that cell, and its energies at those charges are given the same changes.", "Its levels in HSE06 aren't settled, since the study in r²SCAN, with self-interaction taken out, traps a hole on it, and the hybrid binds it less than that study does, and by under 0.6 eV if at all, starting from a structure from that study.", "Counting from the valence-band top, the study from r²SCAN's energies, in the same gap, has (+1/0) at 0.48 eV. That study's energy at a charge of +1 isn't plain r²SCAN's, whose self-interaction tends to spread a carrier. The trapped hole's energy is taken from its orbital, as calculated in the same structure without that carrier.", "These further numbers aren't settled. By HSE06's own states, at +2, +1, 0, −1, −2, −3 and −4, (+1/0) lies 0.16 eV above the valence-band top.", "The remaining notes are on the crystal's structure and ground state.", "Only estimates put some other structures of this formula higher, so one may still be lower. They rest partly on a stored DFT result in our DFT code's r²SCAN, and partly on structures that a learned potential relaxed, and DFT didn't."]}, "run_times": {"this_property": ["Our DFT code, r²SCAN single point (4 atoms, 320 k-points): 4 s on 4 vCPUs (AMD EPYC).", "Our DFT code, HSE06 single point (4 atoms, 144 k-points): 3 s on 16 vCPUs (AMD EPYC).", "Our DFT code, r²SCAN single point with band energies (4 atoms, 600 k-points, bands at 4 k-points): 4 s on 4 vCPUs (AMD EPYC).", "Our DFT code, r²SCAN DFPT Γ-point phonons, permittivity and Born charges with their ground state (4 atoms, 320 k-points, 320-point k-mesh for the density and further k-points of its own for the field's response): 8 s on 4 vCPUs (Intel Xeon).", "pydefect, finite-size charge corrections, 44 runs: 2 to 4 s each on 4 vCPUs, summing to 94 s.", "Its runs, timed or not, include those on the perfect crystal, and the semilocal search for the defect's structures."]}}